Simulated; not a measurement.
{"step": "CH2CHCHC* → CHCHCHC* + H*", "face": "η₂-CuAl(001)", "about": "Part of a network of reactions for the thermal atomic layer deposition of CuAl on itself. The slab was cut from the crystal at rev-vdW-DF2's lattice (a = 12.064, b = 4.085, c = 6.914 Å), and is 11.3 Å thick, with its lowest 70% of atoms held and Al and Cu outermost. That cell is monoclinic, with β = 124.9°. In rev-vdW-DF2 it had the lowest surface energy of 43 endings of 6 low-index faces that aren't polar, each in its smallest cell, at chemical potentials midway between those of the film's equilibria with its two neighbouring solids. In rev-vdW-DF2's tests of this slab with Cl, CO and an adatom, a finer k-mesh than the energies' moved an energy of adsorption by up to 0.02 eV (1.6%), a wider cell (where the site was the same) by 0.01 eV (1.1%), and more held layers by 0.05 eV (3.6%), where the percentages are of those energies' mean size. The film is taken to be this form of the crystal, though it may grow in another, or be amorphous.", "method": "Plane-wave PAW DFT in our DFT code. rev-vdW-DF2 made the structures and vibrations, from starts that learned potentials proposed, and r²SCAN+rVV10, optB88-vdW and RPBE are single points on those structures. optB88-vdW is close kin to rev-vdW-DF2, so their agreement shows little, and RPBE has no dispersion, so it binds large fragments too weakly. A star marks what is adsorbed. Each fragment is alone in its cell on a clean face, where a film that grows is crowded and rough. Energies are electronic, with no zero-point energy unless they say so. The slab is Al60Cu55, with its lowest 80 atoms held, in a cell of 1.23 nm² by 27.5 Å, with a dipole correction. Its k-mesh is 2×2 shifted for structures and 3×3 shifted for energies, which are extrapolated from a Gaussian smearing of 0.2 eV. Each energy had a search for lower electronic states. rev-vdW-DF2's also tested for a magnet, and the other methods have spin only where it found one. Wavenumbers are with the slab held still, so by the reduced mass the stretch of a bond to one of its atoms is too low, by up to about half where that atom is much the lighter. Reactants and products are each at their lowest found, and apart, from runs that aren't among those timed here. Atoms count as bonded within 1.22 times the sum of their covalent radii plus 0.1 Å, and hollows of different stacking aren't told apart.", "search": "The learned potential PET-MAD began 18 scans and 40 guesses with the bonds half made, and refined the lowest, which it also tried at 24 other places. Another learned potential climbed from 32 copies of the lowest tops. DFT tried 1 of the lowest paths, and a lower one may exist. Moves between sites and conformers are taken to be faster than the step. One calculator jumped between all these structures, which is the likely cause of any warning on its trajectory's energy.", "known_errors": ["Against 15 barriers of small molecules on Ru, Rh, Ir and NiAl, derived from measurements (three are those of functionals that match molecular beams, one of them RPBE), the mean absolute error was 0.41 eV (46% of the mean size) in rev-vdW-DF2, 0.50 (55%) in r²SCAN+rVV10, 0.35 (39%) in optB88-vdW and 0.16 (18%) in RPBE. On average rev-vdW-DF2 put the 7 from the gas 0.56 eV (77%) too low, the 5 splittings on the surface 0.29 eV (31%) too low and the 3 recombinations 0.28 eV (22%) too high. In rev-vdW-DF2, 29 differences between them of over 0.2 eV (0.87 on average) were 58% off, and 86% had the right sign. So rev-vdW-DF2 missed our pass mark (0.2 eV and 25%, with differences under 50% off and 85% right in sign). RPBE met it. Trends between faces are barely tested. No measured case had a halogen, a precursor or a large ligand, or was on Mo or a silicide.", "A random 162 steps were searched again on PET-MAD alone, about three times as hard and from another seed. In rev-vdW-DF2 its top was over 0.1 eV lower (about 14% of a typical barrier) in 24, and that much higher in 11. Only 10 of the lower ones were converged saddles that lead to the products, and those were at most 0.5 eV lower.", "As a test of the program alone, VASP made r²SCAN+rVV10 single points on the same structures for 1099 steps of smaller fragments without spin. Its barriers differed from our DFT code's by a mean 0.004 eV (0.6% of their mean size), and by at most 0.03."], "outcome": "The top is a saddle that was converged on DFT's forces, with a negative curvature along its mode. DFT relaxations from its two sides gave the structures before and after it. Those could stop at 0.05 eV/Å, so either may be a shelf and no true minimum.", "top_above_the_reactants_eV": {"rev-vdW-DF2": 0.99, "r²SCAN+rVV10": 1.05, "optB88-vdW": 0.97, "RPBE": 1.11, "range": "0.14 eV, 14% of their mean size (0.08 eV without RPBE)"}, "reaction_energy_eV": {"rev-vdW-DF2": 0.41, "r²SCAN+rVV10": 0.48, "optB88-vdW": 0.33, "RPBE": 0.48, "range": "0.15 eV, 35% of their mean size (0.15 eV without RPBE)", "signs": "agree"}, "rates": {"about": "By transition-state theory, at kT/h over the highest in free energy of the top and the two sides, with no tunnelling, diffusion or count of equivalent paths. Where two fragments meet, a constant is per site, and is to be multiplied by both coverages. The adsorbate's atoms vibrate harmonically on a rigid slab, with imaginary modes and those under 50 cm⁻¹ raised to that, which understates the entropy of what is loosely bound.", "°C": [200, 300, 400], "forward": {"rev-vdW-DF2_zero_point_change_to_the_top_eV": -0.16, "rev-vdW-DF2_prefactor_over_the_top_at_300_°C_per_s": "3.8e+12", "log10_rate_constant_per_s": {"rev-vdW-DF2": [3.7, 5.3, 6.4], "r²SCAN+rVV10": [3.0, 4.7, 5.9], "optB88-vdW": [3.9, 5.4, 6.5], "RPBE": [2.3, 4.2, 5.5], "range": [1.6, 1.2, 1.0], "range_without_RPBE": [0.9, 0.7, 0.6]}}, "backward": {"rev-vdW-DF2_zero_point_change_to_the_top_eV": -0.04, "rev-vdW-DF2_prefactor_over_the_top_at_300_°C_per_s": "3.2e+12", "log10_rate_constant_per_s": {"rev-vdW-DF2": [6.8, 7.8, 8.6], "r²SCAN+rVV10": [6.9, 7.9, 8.6], "optB88-vdW": [6.1, 7.2, 8.0], "RPBE": [6.2, 7.3, 8.1], "range": [0.8, 0.7, 0.6], "range_without_RPBE": [0.8, 0.7, 0.6]}}}, "in_rev-vdW-DF2": {"apart": {"CH2CHCHC*": "C to 2 Al and 2 Cu; C to 1 Al", "CHCHCHC*": "C to 2 Al and 2 Cu; C to 1 Al", "H*": "H to 1 Al"}, "along_the_path": {"before": {"eV_against_the_top_on_the_structures_mesh": -0.93, "parting_C6–H7_Å": 1.11, "bonded": "C to 2 Al and 2 Cu; C to 1 Al"}, "top": {"eV_against_the_top_on_the_structures_mesh": 0.0, "parting_C6–H7_Å": 1.73, "bonded": "C to 2 Al and 2 Cu; C to 1 Al; H to 1 Al"}, "after": {"eV_against_the_top_on_the_structures_mesh": -0.33, "parting_C6–H7_Å": 2.81, "bonded": "C to 2 Al and 2 Cu; C to 1 Al; H to 1 Al"}}, "at_the_top": {"bonds_to_the_slab_Å": {"C1–Al(s)": [1.95, 2.06], "C1–Cu(s)": [2.12, 2.18], "C6–Al(s)": [2.0], "H7–Al(s)": [1.73]}, "own_bonds_Å": {"C1–C2": 1.43, "C2–H3": 1.1, "C2–C4": 1.42, "C4–H5": 1.1, "C4–C6": 1.4, "C6–H8": 1.09}, "bader_charge_e": -2.6, "bader_charges_e": {"C1": -1.48, "C2": -0.03, "H3": 0.01, "C4": -0.04, "H5": 0.01, "C6": -0.62, "H7": -0.49, "H8": 0.03}, "work_function_eV": {"clean": 4.09, "with_it": 4.09}, "d_band_centre_of_the_bonded_atoms_when_clean_eV": -3.45, "largest_move_of_a_slab_atom_Å": 0.74, "wavenumbers_cm-1": "858i 76 184 211 283 348 418 448 548 614 757 775 901 905 1006 1068 1119 1183 1260 1374 1421 2979 3025 3054", "structure_Å": "C1 0.00 0.00 0.99; C2 -0.36 -0.07 2.37; H3 -0.06 0.74 3.06; C4 -1.06 -1.17 2.95; H5 -1.23 -1.16 4.03; C6 -1.45 -2.22 2.12; H7 -3.10 -2.24 1.60; H8 -1.71 -3.18 2.58; Al(s) -0.89 -1.72 0.27; Cu(s) 1.65 -1.03 0.01; Cu(s) -1.63 0.91 -0.02; Al(s) 0.91 1.44 0.05; Al(s) -3.98 -2.85 0.25"}}, "run_times": ["a search for a fragment's poses with the learned potential PET-MAD (123 atoms): 981 s on 16 vCPUs (AMD EPYC).", "a search for a step's saddles with the learned potential PET-MAD (123 atoms): 1,218 s on 16 vCPUs (Intel Xeon).", "rev-vdW-DF2 search for a saddle and its ends in our DFT code, with the learned potential PET-MAD choosing the steps (123 atoms): 1,532 s on 16 vCPUs (Intel Xeon).", "rev-vdW-DF2 relaxation of a slab in our DFT code (115 atoms): 109 s on 16 vCPUs (Intel Xeon).", "rev-vdW-DF2 single point on a slab in our DFT code, with a search for lower electronic states, 3 runs (115 to 123 atoms): 61 to 696 s each on 16 vCPUs (AMD EPYC, Intel Xeon).", "r²SCAN+rVV10 single point on a slab in our DFT code, with a search for lower electronic states, 2 runs (115 to 123 atoms): 171 to 884 s each on 16 vCPUs (AMD EPYC, Intel Xeon).", "optB88-vdW single point on a slab in our DFT code, with a search for lower electronic states, 2 runs (115 to 123 atoms): 101 to 266 s each on 16 vCPUs (Intel Xeon).", "RPBE single point on a slab in our DFT code, with a search for lower electronic states, 2 runs (115 to 123 atoms): 43 to 102 s each on 16 vCPUs (AMD EPYC).", "searches for saddles and their ends with a learned potential, and not DFT (123 atoms): 22 s on one shared H100.", "rev-vdW-DF2 force constants of an adsorbate by finite differences in our DFT code, 2 runs (123 atoms): 496 to 813 s each on 16 vCPUs (AMD EPYC, Intel Xeon)."]}